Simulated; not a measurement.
{"formula": "BiTeO4", "space_group": "Cc", "property": "piezoelectric response", "method": {"name": "r²SCAN, from the Berry phases and stresses of strained cells, the Born charges and the vibrations at Γ, at 0 K", "program": "dft", "known_error": "In our tests of r²SCAN on three crystals like wurtzite, d₃₃ was 2 to 20% from the measured one, and a soft crystal's coefficients, or those whose electrons' and atoms' parts largely cancel, can be much further off."}, "notes": ["The coefficients are the independent ones of one domain, in Voigt's notation, with x along a and y in the plane of a and b. e is for a held strain, and d for a free crystal. Both change sign in the inverted crystal.", "The values leave out spin–orbit coupling.", "The remaining notes are on the crystal's structure and ground state.", "With spin–orbit coupling a gap in r²SCAN is usually too narrow, so it needn't be nearer the real one than the gap without."], "structure": {"cell": {"a": 12.84, "b": 5.606, "c": 10.297, "beta": 114.69}, "sites": [["Bi", "4a", 0, 0.0352, 0], ["Bi", "4a", 0.2248, 0.4554, 0.5849], ["Te", "4a", 0.0027, 0.4919, 0.239], ["Te", "4a", 0.2727, 0.0803, 0.8569], ["O", "4a", 0.0747, 0.2796, 0.4003], ["O", "4a", 0.1034, 0.2648, 0.8593], ["O", "4a", 0.1056, 0.3786, 0.16], ["O", "4a", 0.1845, 0.101, 0.6517], ["O", "4a", 0.3165, 0.3961, 0.8394], ["O", "4a", 0.3933, 0.0912, 0.3226], ["O", "4a", 0.4032, 0.2546, 0.626], ["O", "4a", 0.4291, 0.2161, 0.0873]], "relaxed_in": "r²SCAN", "starting_structure": "a calculated one from the Materials Project"}, "values": {"largest_longitudinal_e_C_per_m2": 3.65, "largest_longitudinal_d_pC_per_N": 39.0, "largest_shear_d_pC_per_N": 91.7, "size_of_hydrostatic_d_pC_per_N": 4.3, "largest_longitudinal_g_mV_m_per_N": 84.5, "largest_thickness_coupling_k2_percent": 17.4, "largest_shear_thickness_coupling_k2_percent": 24.1, "largest_clamped_film_e31f_C_per_m2": 3.99, "largest_harvesting_figure_GPa": 40.9, "e_C_per_m2": {"e11": 0.83, "e12": -0.02, "e13": -3.71, "e15": -0.88, "e24": 0.49, "e26": 0.06, "e31": 0.0, "e32": -0.22, "e33": -2.05, "e35": -0.86}, "d_pC_per_N": {"d11": 31.8, "d12": 23.1, "d13": -56.1, "d15": -3.7, "d24": 11.2, "d26": 1.5, "d31": 12.0, "d32": 9.0, "d33": -25.2, "d35": -11.0}, "elastic_constants_GPa": {"C11": 145, "C12": 33.5, "C13": 81.3, "C22": 110, "C23": 64.8, "C33": 138, "C44": 43.7, "C55": 49.8, "C66": 44.1, "C15": -0.4, "C25": -1.6, "C35": 11.6, "C46": -0.4}}, "ground_state": {"method": "r²SCAN", "program": "dft", "energy_above_hull_meV_per_atom": 0, "magnetic_order": "none"}, "notes_on_the_results": {"notes": ["The longitudinal e is largest in size along (x, y, z) = (0.47, 0.00, 0.88), at −3.65 C/m². Of that, 0.00 comes from the electrons with the atoms held, and −3.65 from the atoms' shifts.", "A plate's most nearly longitudinal thickness vibration has a coupling k² of up to 17.4%, with the plate's normal along (x, y, z) = (0.37, 0.00, 0.93). Along it, the static permittivity with the cell held is 40.6, and the stiffness against stretching is 162 GPa. A shear thickness vibration's k² is up to 24.1%, with the normal along (x, y, z) = (0.84, 0.00, 0.54). Its motion is along (x, y, z) = (−0.69, 0.00, 0.73), with an e of 2.35 C/m² in size and a stiffness at zero field of 38.0 GPa. The static permittivity along that normal is 51.9.", "In a film that its substrate holds in the plane, the transverse coefficient e₃₁,f, which is the charge on its faces for a stretch in the plane, is up to 3.99 C/m² in size, with the film's normal along (x, y, z) = (−1.00, 0.00, 0.07). With that normal, e₃₁,f is +3.99 C/m² for a stretch along (x, y, z) = (0.07, 0.00, 1.00), against +0.25 for one across that. Of the +3.99, −0.02 comes from the electrons with the atoms held, and +4.01 from the atoms' shifts, to which the vibration at 65 cm⁻¹ (76% Bi and 16% Te, by kinetic energy) gives +2.34. The harvesting figure e₃₁,f²/ε is up to 40.9 GPa, with the normal along (x, y, z) = (−0.99, 0.00, 0.17), where e₃₁,f is 3.93 C/m² in size and the film's relative permittivity is 42.7.", "In size, the largest longitudinal d is 39.0 pC/N, along (x, y, z) = (0.35, 0.00, 0.94). The largest voltage coefficient g of a plate with electrodes on its faces, which is d over the free crystal's permittivity, both along its normal, is 84.5 mV m/N, along (x, y, z) = (0.17, 0.00, 0.99). The largest shear coefficient of any cut is 91.7 pC/N in size, with the field along (x, y, z) = (0.78, 0.00, 0.62), and the shear in a plane that contains the field. The hydrostatic coefficient, which is the polarisation that an equal pressure on all sides gives, is 4.3 pC/N in size.", "The remaining notes are on the crystal's structure and ground state.", "Without spin–orbit coupling, a wide gap in r²SCAN of an oxide of Bi is typically within about 10% of the measured edge of absorption."]}, "run_times": {"this_property": ["r²SCAN DFPT Γ-point phonons, permittivity and Born charges with their ground state (24 atoms, 30 k-points, further k-points of its own for the field's response): 6 s on one H100 GPU.", "r²SCAN single point with Berry-phase polarisation, 9 runs (24 atoms, 5×5×5 k-mesh): 18 to 36 s each on 16 vCPUs (AMD EPYC), summing to 3.9 min.", "Together these used 63 vCPU-minutes and 6 s of an H100."]}}